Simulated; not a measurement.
{"formula": "K2HgCl4·H2O", "space_group": "Pbam", "property": "refractive index and optical absorption", "method": {"name": "r²SCAN by independent particles, moved to HSE06's gap, without excitons, local fields, phonons or spin–orbit coupling", "program": "dft", "known_error": "In our tests on 54 crystals with direct gaps over 1.2 eV, it missed the refractive index measured below the gap by 3% on average, while Abbe numbers were about a quarter too high, and absorption near the edge was often only half the measured."}, "notes": ["If p, d or f levels of Hg form a band edge, spin–orbit coupling mixes them, which can brighten a weak or forbidden transition, though not one that parity forbids, and can shrink the spread between polarisations.", "The onsets share the error of HSE06's gap. In our tests on 150 semiconductors to which it gave 1 to 4 eV, HSE06 missed the measured gap by 0.3 eV on average, and was up to about 1 eV too narrow in ionic ones.", "The remaining notes are on the crystal's structure and ground state.", "The gap in r²SCAN is typically 20 to 30% too narrow, by our tests."], "values": {"refractive_index_at_long_wavelengths": 1.72, "electronic_permittivity": 2.97, "refractive_index_at_589_nm": 1.76, "refractive_index_at_589_nm_by_polarisation": {"along a": 1.73, "along b": 1.8, "along c": 1.74}, "birefringence_at_long_wavelengths": 0.062, "birefringence_at_589_nm": 0.07, "abbe_number": 30, "onset_of_direct_absorption_at_1_per_μm_eV": 4.31, "onset_above_band_gap_eV": 0.36, "onset_of_direct_absorption_at_10_per_μm_eV": 4.78, "direct_absorption_at_589_nm_per_μm": 0, "efficiency_of_an_ideal_solar_cell_0.5_μm_thick_by_direct_absorption_percent": 0.0}, "measured": ["Measured: refractive index 1.699 (at 589 nm, greatest principal value).", "Measured: refractive index 1.678 (at 589 nm, middle principal value).", "Measured: refractive index 1.648 (at 589 nm, least principal value)."], "structure": {"cell": {"a": 8.25, "b": 11.718, "c": 8.847}, "sites": [["K", "4g", 0.0807, 0.3436, 0], ["K", "4h", 0.1028, 0.3068, 0.5], ["Hg", "4e", 0, 0, 0.2304], ["O", "4f", 0, 0.5, 0.2317], ["H", "8i", 0.0879, 0.5232, 0.2983], ["Cl", "4g", 0.2041, 0.0764, 0], ["Cl", "4h", 0.2494, 0.0602, 0.5], ["Cl", "8i", 0.1189, 0.8119, 0.2527]], "relaxed_in": "r²SCAN", "starting_structure": "a measured one from the Crystallography Open Database"}, "ground_state": {"method": "r²SCAN", "program": "dft", "energy_above_hull_meV_per_atom": 0, "magnetic_order": "none"}, "notes_on_the_results": {"notes": ["Every transition is moved up by 0.83 eV, which makes the least direct gap 3.96 eV, as in HSE06. That is also its band gap.", "The transition across r²SCAN's least direct gap, at Γ, is forbidden or nearly so: its Kane energy 2|p|²/m is under 0.01 eV. The first transition at that point whose mean Kane energy is 1 eV or more lies 0.64 eV higher.", "Direct absorption that is under 1 per μm, but can still matter in a thick piece, begins at the least direct gap of 3.96 eV.", "Some polarisation reaches 1 per μm at 4.21 eV, and at 4.47 eV all of them do, a spread of 0.27 eV. By axis, it is first reached at 4.47 eV along a, 4.43 eV along b and 4.21 eV along c.", "Up to 11 eV, the mean ε₂, smoothed by 0.1 eV, has peaks of 1.7 at 5.4 eV, 4.7 at 7.1 eV, 2.6 at 8.5 eV and 3.4 at 9.7 eV."]}, "run_times": {"this_property": ["HSE06 single point with band energies (40 atoms, 8 k-points, bands at 4 k-points): 31 s on 32 vCPUs (AMD EPYC).", "r²SCAN single point with independent-particle optics (40 atoms, 24 k-points, 12-point k-mesh for the optics, 309 bands, k·p interpolation between the k-points): 70 s on 16 vCPUs (AMD EPYC).", "r²SCAN single point with independent-particle optics (40 atoms, 24 k-points, 1 k-point for the optics, 74 empty bands): 24 s on 16 vCPUs (AMD EPYC).", "Together these used 42 vCPU-minutes."]}}